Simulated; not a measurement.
{"material": "amorphous B₀.₉Mg₀.₁O₁.₄₅ on GaN", "family": "amorphous insulators on GaN and silicon carbide", "design": {"channel": "GaN", "host": "B", "guest": "Mg", "share": 0.1, "nitrogen": 0}, "what": "one cell of amorphous B₀.₉Mg₀.₁O₁.₄₅", "formula": "Mg5B48O77", "method": "Quenched from the melt with the learned potential PET-MAD, which also gave the vibrations, and relaxed with its cell in r²SCAN (our DFT code). The gap with vibrations is from one snapshot, so its difference from the gap at rest is noisy. A gap is at Γ. It passes over one filled level for every 20 anions, and up to as many empty ones that are spread over fewer than ten atoms. The optical permittivity is from r²SCAN in VASP.", "check_against_measurements": {"summary": "Barriers for holes were compared with 18 photoemission values from three groups, mostly of simple oxides on GaN. A change of insulator within one group's values was 0.63 eV off, against 1.03 eV for predicting no change, but among the metal oxides alone it was hardly better than predicting no change. Barriers for electrons failed the same check (1.6 eV off, no better than no change), and oxynitrides, the interface's own dipole and the other properties are unchecked.", "properties": {"barrier for holes": {"bar": "missed, with an error in a change of 0.63 eV, where 0.5 was allowed and predicting no change gives 1.03", "least_change_taken_as_resolved": "0.65 eV"}}, "failed": {"barrier for electrons": "an error in a change of 1.63 eV, against a bar of 0.50 and 1.60 for predicting no change"}}, "known_limit": "Against 12 measured cases on GaN and SiC, ten of this method's conduction edges were within about 0.8 eV, as often high as low. MgO's was about 3 eV too low, and that of an oxide of Al and Ti 1.5 eV too high. So a change in the barrier for electrons between insulators was no better than predicting none.", "caveats": ["By our own rule, a cell is partly crystallised if its cations' strongest Bragg peak is over half a perfect crystal's. Glassy ones have 0.15 to 0.4 of it, and some lie between.", "The hybrid's gaps of these glasses can miss those of real films by about 2 eV either way. Silica's is 9.9 eV against a measured 8.9 (Afanas'ev and Stesmans, 2000), and MgO's barriers on GaN are 2.3 eV for holes and 0.1 for electrons, against a measured 1.2 and 2.8 (Supardan and colleagues, 2019)."], "quench_ps": 14.4, "partly_crystallised": false, "density_g_cm3": 1.732, "optical_permittivity_zz": 2.044, "gap_ev": {"r2scan": 5.627, "hse06": 6.657, "dielectric_dependent_pbe0": 9.805, "dielectric_dependent_pbe0_with_vibrations": 9.487}, "cations": {"B": {"anions_around": 2.979, "median_bond_angstrom": 1.367}, "Mg": {"anions_around": 4.6, "median_bond_angstrom": 2.021}}, "largest_force_left_ev_angstrom": 0.367, "structure_from_learned_potential": {"lattice_angstrom": [[12.39, 0.0, 0.0], [0.0, 12.39, 0.0], [0.0, 0.0, 12.39]], "sites_fractional": [["O", 0.5218, 0.0746, 0.4364], ["B", 0.9411, 0.0293, 0.7787], ["B", 0.9636, 0.662, 0.7846], ["O", 0.1276, 0.1801, 0.3333], ["O", 0.4864, 0.1528, 0.7056], ["O", 0.2719, 0.0295, 0.9334], ["O", 0.0362, 0.7285, 0.0689], ["O", 0.2727, 0.3012, 0.3666], ["B", 0.6456, 0.524, 0.6225], ["O", 0.1436, 0.2346, 0.7556], ["B", 0.7659, 0.9352, 0.7863], ["O", 0.1298, 0.1612, 0.9308], ["O", 0.7939, 0.7502, 0.008], ["B", 0.0096, 0.9599, 0.6163], ["O", 0.0775, 0.8902, 0.5667], ["O", 0.2647, 0.7443, 0.222], ["O", 0.1812, 0.3875, 0.8645], ["Mg", 0.265, 0.5241, 0.8427], ["B", 0.0882, 0.17, 0.825], ["O", 0.4044, 0.4684, 0.8328], ["O", 0.5786, 0.9444, 0.559], ["O", 0.3235, 0.3025, 0.7698], ["B", 0.0629, 0.4018, 0.8616], ["O", 0.4828, 0.7682, 0.9025], ["O", 0.4406, 0.251, 0.447], ["B", 0.0504, 0.6798, 0.9722], ["O", 0.9453, 0.4853, 0.4767], ["O", 0.9942, 0.9477, 0.7259], ["B", 0.0024, 0.433, 0.3966], ["B", 0.7751, 0.8485, 0.9651], ["B", 0.2192, 0.8343, 0.2057], ["B", 0.7858, 0.7015, 0.1069], ["O", 0.0876, 0.6729, 0.4325], ["O", 0.5559, 0.1958, 0.3006], ["B", 0.2194, 0.3069, 0.7952], ["O", 0.7837, 0.9374, 0.0293], ["B", 0.7612, 0.0457, 0.0206], ["B", 0.4753, 0.8767, 0.8986], ["O", 0.0484, 0.3363, 0.4199], ["B", 0.3291, 0.0075, 0.8414], ["O", 0.5818, 0.7986, 0.683], ["O", 0.7438, 0.5162, 0.6715], ["B", 0.0635, 0.4443, 0.2042], ["B", 0.5006, 0.1932, 0.8079], ["B", 0.9786, 0.7093, 0.1627], ["O", 0.8757, 0.672, 0.1626], ["O", 0.0624, 0.975, 0.3957], ["Mg", 0.0458, 0.2541, 0.0474], ["O", 0.7095, 0.943, 0.693], ["B", 0.4811, 0.0057, 0.17], ["O", 0.2959, 0.144, 0.258], ["O", 0.6843, 0.2551, 0.5225], ["O", 0.8598, 0.6386, 0.761], ["B", 0.5033, 0.177, 0.3963], ["O", 0.5059, 0.1194, 0.8904], ["B", 0.0454, 0.2301, 0.3937], ["B", 0.4839, 0.8058, 0.2154], ["B", 0.1714, 0.5585, 0.0628], ["B", 0.3348, 0.544, 0.1612], ["B", 0.823, 0.5928, 0.6672], ["O", 0.9617, 0.1684, 0.422], ["B", 0.9125, 0.0887, 0.1379], ["O", 0.8592, 0.6288, 0.5702], ["O", 0.5027, 0.3012, 0.8273], ["O", 0.1753, 0.9237, 0.1852], ["O", 0.0465, 0.6488, 0.7108], ["O", 0.2003, 0.5364, 0.6944], ["O", 0.5047, 0.7325, 0.1306], ["O", 0.8938, 0.0298, 0.2323], ["B", 0.8178, 0.0528, 0.3125], ["B", 0.9033, 0.5881, 0.4783], ["O", 0.5903, 0.619, 0.6177], ["O", 0.8376, 0.0169, 0.812], ["O", 0.9574, 0.0428, 0.5678], ["O", 0.1422, 0.6074, 0.9654], ["B", 0.2336, 0.2129, 0.3186], ["O", 0.8317, 0.1163, 0.0672], ["O", 0.3919, 0.9176, 0.8406], ["O", 0.3806, 0.5455, 0.2491], ["O", 0.3193, 0.0683, 0.7509], ["O", 0.0205, 0.4834, 0.3], ["O", 0.2844, 0.5384, 0.0686], ["O", 0.8444, 0.0206, 0.4139], ["O", 0.6019, 0.4356, 0.5715], ["O", 0.015, 0.1184, 0.1248], ["B", 0.5037, 0.0178, 0.5273], ["O", 0.6882, 0.6803, 0.1516], ["B", 0.9361, 0.0648, 0.4605], ["O", 0.0291, 0.7295, 0.2584], ["B", 0.2188, 0.113, 0.9776], ["B", 0.645, 0.3414, 0.5476], ["O", 0.7506, 0.8524, 0.8571], ["O", 0.2744, 0.66, 0.4629], ["B", 0.3568, 0.3249, 0.4397], ["O", 0.5843, 0.0322, 0.2], ["O", 0.5908, 0.6478, 0.8031], ["O", 0.2426, 0.1565, 0.0761], ["O", 0.0345, 0.4774, 0.7837], ["O", 0.1929, 0.8328, 0.4303], ["Mg", 0.0793, 0.0327, 0.2519], ["B", 0.6224, 0.1133, 0.2648], ["B", 0.5938, 0.685, 0.0929], ["O", 0.4085, 0.0294, 0.5851], ["B", 0.5767, 0.0488, 0.9359], ["O", 0.7291, 0.112, 0.2895], ["B", 0.6223, 0.8936, 0.6448], ["B", 0.109, 0.9031, 0.46], ["B", 0.4047, 0.0828, 0.6795], ["O", 0.0644, 0.3456, 0.1697], ["O", 0.0024, 0.3506, 0.9295], ["O", 0.1044, 0.532, 0.1405], ["B", 0.1861, 0.7235, 0.444], ["B", 0.0065, 0.6857, 0.3577], ["O", 0.9935, 0.123, 0.8036], ["O", 0.4829, 0.779, 0.3173], ["B", 0.3191, 0.1249, 0.1523], ["O", 0.3485, 0.4107, 0.5019], ["B", 0.4125, 0.3647, 0.8106], ["O", 0.9881, 0.6995, 0.8865], ["Mg", 0.2751, 0.5304, 0.5526], ["O", 0.553, 0.9407, 0.9468], ["B", 0.5876, 0.6912, 0.7025], ["B", 0.0955, 0.5506, 0.7237], ["O", 0.4138, 0.0815, 0.1229], ["O", 0.5952, 0.6393, 0.9914], ["Mg", 0.3659, 0.6846, 0.335], ["B", 0.5576, 0.6868, 0.9003], ["O", 0.4459, 0.9041, 0.1743], ["O", 0.9064, 0.6544, 0.3897], ["O", 0.6729, 0.0879, 0.9708]]}, "structure_after_r2scan": {"lattice_angstrom": [[12.927, 0.327, -0.443], [0.327, 11.568, 0.149], [-0.443, 0.149, 12.028]], "sites_fractional": [["O", 0.4908, 0.0763, 0.4239], ["B", 0.9346, 0.0393, 0.7782], ["B", 0.9183, 0.6638, 0.7451], ["O", 0.1509, 0.1617, 0.3508], ["O", 0.4843, 0.1781, 0.7463], ["O", 0.2885, 0.0046, 0.9363], ["O", 0.9973, 0.7566, 0.0294], ["O", 0.2835, 0.2797, 0.4162], ["B", 0.6352, 0.5103, 0.6166], ["O", 0.137, 0.2329, 0.7466], ["B", 0.758, 0.9579, 0.7735], ["O", 0.1391, 0.1391, 0.9236], ["O", 0.7578, 0.7528, 0.0086], ["B", 0.0129, 0.9516, 0.6359], ["O", 0.0877, 0.8777, 0.5973], ["O", 0.2669, 0.7383, 0.1368], ["O", 0.183, 0.3923, 0.855], ["Mg", 0.24, 0.5546, 0.8455], ["B", 0.086, 0.1678, 0.82], ["O", 0.3643, 0.5057, 0.7662], ["O", 0.5285, 0.9505, 0.5804], ["O", 0.2997, 0.3221, 0.7264], ["B", 0.0667, 0.4032, 0.8575], ["O", 0.5145, 0.7697, 0.9344], ["O", 0.4676, 0.2861, 0.3983], ["B", 0.0063, 0.6956, 0.9351], ["O", 0.9711, 0.5023, 0.4615], ["O", 0.9899, 0.9416, 0.7453], ["B", 0.0249, 0.441, 0.3859], ["B", 0.7696, 0.8584, 0.9621], ["B", 0.233, 0.8322, 0.1791], ["B", 0.7806, 0.701, 0.1118], ["O", 0.1336, 0.6675, 0.387], ["O", 0.5881, 0.1739, 0.3005], ["B", 0.2079, 0.3132, 0.7742], ["O", 0.799, 0.9474, 0.0274], ["B", 0.7761, 0.0641, 0.0233], ["B", 0.5051, 0.884, 0.9149], ["O", 0.0698, 0.3359, 0.4182], ["B", 0.3474, 0.0064, 0.8459], ["O", 0.5887, 0.8004, 0.7059], ["O", 0.7359, 0.504, 0.593], ["B", 0.0859, 0.4526, 0.1929], ["B", 0.4792, 0.2221, 0.8514], ["B", 0.972, 0.7301, 0.1364], ["O", 0.8795, 0.6893, 0.1591], ["O", 0.0516, 0.9639, 0.4156], ["Mg", 0.0925, 0.2507, 0.0576], ["O", 0.6875, 0.9676, 0.684], ["B", 0.4759, 0.9587, 0.2114], ["O", 0.311, 0.1569, 0.2659], ["O", 0.6337, 0.2062, 0.5599], ["O", 0.8211, 0.6393, 0.7053], ["B", 0.5139, 0.1804, 0.3764], ["O", 0.5052, 0.1527, 0.9423], ["B", 0.066, 0.2217, 0.3976], ["B", 0.4869, 0.742, 0.2651], ["B", 0.1435, 0.5759, 0.0318], ["B", 0.2868, 0.6131, 0.1454], ["B", 0.8015, 0.5932, 0.6017], ["O", 0.9827, 0.1621, 0.4135], ["B", 0.9319, 0.0966, 0.1322], ["O", 0.8421, 0.638, 0.5114], ["O", 0.4434, 0.3342, 0.8607], ["O", 0.1961, 0.9281, 0.2069], ["O", 0.0016, 0.6514, 0.6808], ["O", 0.1692, 0.5557, 0.6898], ["O", 0.5203, 0.6905, 0.1688], ["O", 0.9168, 0.027, 0.2258], ["B", 0.8352, 0.0344, 0.2976], ["B", 0.9229, 0.6113, 0.4494], ["O", 0.5836, 0.613, 0.632], ["O", 0.8313, 0.0394, 0.7894], ["O", 0.9639, 0.0382, 0.5728], ["O", 0.1003, 0.6255, 0.9302], ["B", 0.2491, 0.2036, 0.3417], ["O", 0.8517, 0.135, 0.0586], ["O", 0.4273, 0.9276, 0.8405], ["O", 0.3183, 0.5576, 0.2353], ["O", 0.3261, 0.0859, 0.7614], ["O", 0.0328, 0.4903, 0.2828], ["O", 0.2511, 0.5681, 0.0376], ["O", 0.8616, 0.0151, 0.4059], ["O", 0.5829, 0.4085, 0.6185], ["O", 0.0313, 0.1211, 0.1271], ["B", 0.4775, 0.046, 0.5313], ["O", 0.7035, 0.6597, 0.1695], ["B", 0.9611, 0.046, 0.4541], ["O", 0.044, 0.7493, 0.2226], ["B", 0.2287, 0.0908, 0.9764], ["B", 0.6123, 0.3045, 0.5877], ["O", 0.7504, 0.8705, 0.8498], ["O", 0.2916, 0.6525, 0.4959], ["B", 0.3765, 0.3328, 0.4356], ["O", 0.5781, 0.9835, 0.2257], ["O", 0.5974, 0.6307, 0.8242], ["O", 0.2488, 0.1386, 0.0788], ["O", 0.022, 0.4722, 0.7707], ["O", 0.2011, 0.8381, 0.4582], ["Mg", 0.0829, 0.026, 0.2658], ["B", 0.6338, 0.0736, 0.2631], ["B", 0.6043, 0.6503, 0.1213], ["O", 0.4014, 0.1035, 0.5862], ["B", 0.5863, 0.0719, 0.9644], ["O", 0.7382, 0.0626, 0.251], ["B", 0.6024, 0.9048, 0.6558], ["B", 0.1129, 0.8942, 0.4896], ["B", 0.4037, 0.122, 0.6966], ["O", 0.1264, 0.3493, 0.1771], ["O", 0.0258, 0.3498, 0.9374], ["O", 0.0838, 0.5443, 0.1108], ["B", 0.2111, 0.719, 0.4508], ["B", 0.042, 0.7011, 0.3292], ["O", 0.9885, 0.1357, 0.8005], ["O", 0.4809, 0.6857, 0.3591], ["B", 0.3225, 0.1066, 0.1671], ["O", 0.3729, 0.4357, 0.4867], ["B", 0.3745, 0.3912, 0.7837], ["O", 0.9319, 0.7027, 0.8519], ["Mg", 0.2937, 0.5223, 0.6021], ["O", 0.5736, 0.9552, 0.9678], ["B", 0.5905, 0.6845, 0.7214], ["B", 0.0678, 0.5571, 0.7082], ["O", 0.4056, 0.036, 0.1514], ["O", 0.5956, 0.5998, 0.0179], ["Mg", 0.382, 0.5773, 0.387], ["B", 0.5717, 0.6676, 0.9256], ["O", 0.443, 0.856, 0.2434], ["O", 0.9508, 0.695, 0.3782], ["O", 0.6814, 0.1141, 0.9855]]}, "run_times": ["r²SCAN and HSE06 on the channel's crystal in our DFT code (4 atoms): 11 s on 16 vCPUs (Intel Xeon).", "melt, quench and vibrations of the glass with PET-MAD, 6 runs (130 atoms): 1,581 to 2,892 s each on 4 vCPUs (AMD EPYC, Intel Xeon).", "r²SCAN relaxation of the glass in our DFT code, 6 runs (130 atoms): 589 to 1,254 s each on 16 vCPUs (Intel Xeon).", "levels of the glass in our DFT code, once with HSE06 and twice with dielectric-dependent PBE0, 6 runs (130 atoms): 321 to 657 s each on 16 vCPUs (Intel Xeon).", "melt and quench of the insulator on the channel with PET-MAD, 10 runs (319 atoms): 983 to 3,381 s each on 16 vCPUs (AMD EPYC, Intel Xeon).", "r²SCAN relaxation of the stack in our DFT code, 10 runs (409 atoms): 457 to 1,528 s each on 16 vCPUs (Intel Xeon)."]}